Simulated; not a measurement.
{"formula": "VPd6Au5", "space_group": "Cmmm", "property": "magnetic ground state among collinear orders", "method": {"name": "r²SCAN", "program": "dft", "known_error": "On metals of V to Ni other than oxides and halides in our tests, it told rightly whether a magnet has a net moment or is an antiferromagnet in 82 of 96, made strong magnets' net moments 14% too large on average, and gave moments to 13 of 22 that have no magnetic order. Its competing phases and elements may have used any of our builds. Put on one zero, their energies agreed within 0.13 meV per atom in nine of ten, but about one magnetic run in fifty ended in another state."}, "notes": ["The moments are spins alone, and a site's is that within a sphere whose radius is about 0.4 of its atom's shortest bond.", "The values with spin–orbit coupling rest on a further run, with no atom moved and the spins started along c. All the others leave it out.", "Plain r²SCAN's moments in the antiferromagnetic metals that we tested were about right where the measured ones are large, but 1 to 2 μB too high where those are about 2 μB or less. Plain r²SCAN also gives moments, small or large, to many metals that have no magnetic order."], "caution": "Some of these results are doubtful; see the notes after them.", "structure": {"cell": {"a": 4.024, "b": 12.168, "c": 7.787}, "sites": [["V", "2a", 0, 0, 0], ["Pd", "4l", 0, 0.5, 0.2383], ["Pd", "8n", 0, 0.1646, 0.2451], ["Au", "2d", 0, 0, 0.5], ["Au", "4i", 0, 0.3362, 0], ["Au", "4j", 0, 0.3346, 0.5]], "relaxed_in": "r²SCAN", "starting_structure": "a calculated one from the Alexandria database"}, "values": {"magnetic_order": "antiferromagnetic", "kind_of_order_is_decided_in_this_method": true, "net_moment_μB_per_formula_unit": 0.0, "site_moments_μB": {"V": [1.82, -1.82]}, "with_spin_orbit": {"sizes_of_spin_moments_μB": {"V": 1.72}}, "without_it_on_the_same_k_points": {"sizes_of_spin_moments_μB": {"V": 1.73}}, "list_of_orders": [{"order": "the ground state's order (spins opposed in none of the V–V pairs at 4.02 Å, all at 6.41 Å and all at 7.79 Å)", "energy_meV_per_magnetic_atom": -56}, {"order": "spins opposed in none of the V–V pairs at 4.02 Å, all at 6.41 Å and none at 7.79 Å", "energy_meV_per_magnetic_atom": -48}, {"order": "spins opposed in all of the V–V pairs at 4.02 Å, half at 6.41 Å and all at 7.79 Å", "energy_meV_per_magnetic_atom": -37}, {"order": "spins opposed in none of the V–V pairs at 4.02 Å, none at 6.41 Å and all at 7.79 Å", "energy_meV_per_magnetic_atom": -34}, {"order": "parallel spins", "energy_meV_per_magnetic_atom": 0}]}, "ground_state": {"method": "r²SCAN", "program": "dft", "energy_above_hull_meV_per_atom": 0}, "notes_on_the_results": {"notes": ["By their coarse meshes of k-points, the list's energies can be several meV off.", "Spins are parallel out to 4.02 Å, and opposed in all of the V–V pairs at 6.41 Å and in all at 7.79 Å.", "This is the lowest state found from seven collinear starts. The list's distances and energies, per V, are from rougher runs with fewer k-points, on the structure relaxed from parallel spins. With the full k-points, this state lies 55 meV per V below parallel spins. Relaxing the crystal in its magnetic order failed or led to another order, so its structure is not its own minimum. The list leaves out further states, from −30 up."]}}